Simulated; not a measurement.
{"formula": "Zr2CN", "space_group": "C2/c", "property": "electric field gradients and quadrupole couplings", "method": {"name": "r²SCAN", "program": "dft", "known_error": "In our tests on 74 crystals, 83 quadrupole couplings of various elements lay typically 10% from the measured ones, and within 25% four times in five, though small ones can be far off."}, "notes": ["The gradients are for atoms at rest. Vzz is the tensor's principal value of largest size. A coupling is the size of eQVzz/h, for the isotope's tabulated quadrupole moment Q (Stone, IAEA, INDC(NDS)-0833, 2021). A site's number counts its element's sites in the structure's order."], "caution": "Some of these results are doubtful; see the notes after them.", "structure": {"cell": {"a": 6.572, "b": 13.143, "c": 5.699, "beta": 125.2}, "sites": [["Zr", "8f", 0.2475, 0.0625, 0.2466], ["Zr", "8f", 0.2482, 0.1875, 0.7464], ["C", "4e", 0, 0.1873, 0.25], ["C", "4e", 0, 0.9378, 0.25], ["N", "4e", 0, 0.4368, 0.25], ["N", "4e", 0, 0.6882, 0.25]], "relaxed_in": "r²SCAN", "starting_structure": "a calculated one from the Alexandria database"}, "values": {"sites": {"Zr1": {"Vzz_1e21_V_per_m2": 0.46, "asymmetry": 0.3, "isotope": "91Zr", "quadrupole_coupling_size_MHz": 1.97, "highest_NQR_line_MHz": 0.582}, "Zr2": {"Vzz_1e21_V_per_m2": -6.11, "asymmetry": 0.88, "isotope": "91Zr", "quadrupole_coupling_size_MHz": 26.0, "highest_NQR_line_MHz": 7.02}, "C1": {"Vzz_1e21_V_per_m2": -0.2, "asymmetry": 0.19}, "C2": {"Vzz_1e21_V_per_m2": -0.22, "asymmetry": 0.28}, "N1": {"Vzz_1e21_V_per_m2": 0.43, "asymmetry": 0.73, "Vzz_axis": "at 74° to its shortest bond (to Zr)", "isotope": "14N", "quadrupole_coupling_size_MHz": 0.211, "highest_NQR_line_MHz": 0.197}, "N2": {"Vzz_1e21_V_per_m2": 0.33, "asymmetry": 0.55, "Vzz_axis": "towards a neighbouring Zr", "isotope": "14N", "quadrupole_coupling_size_MHz": 0.162, "highest_NQR_line_MHz": 0.144}}}, "ground_state": {"method": "r²SCAN", "program": "dft", "energy_above_hull_meV_per_atom": 0, "magnetic_order": "none"}, "notes_on_the_results": {"notes": ["By Löwdin's projections, N1's p orbital along the axis of Vzz holds 1.42 electrons, and the two across it 1.43 each on average; N2's p orbital along the axis of Vzz holds 1.42 electrons, and the two across it 1.43 each on average. These counts move charge from anions to cations, so they compare only between sites with like neighbours, and to about 0.03 electron. In our tests an imbalance of under 0.2 electron followed the gradient poorly.", "At Zr1, Zr2, C1 and C2, a coarser mesh of k-points may change the gradient by up to a quarter, or by 0.04 × 10²¹ V/m² where it is small.", "Where the asymmetry is near 1, Vzz's sign and axis say little."]}, "run_times": {"this_property": ["r²SCAN single point with electric field gradients, 2 runs (16 atoms): 11 s (432 k-points) and 21 s (1,024 k-points) on 16 vCPUs (AMD EPYC).", "r²SCAN single point (16 atoms, 432 k-points): 16 s on 16 vCPUs (AMD EPYC).", "Together these used 13 vCPU-minutes."]}}